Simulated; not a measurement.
{"material": "amorphous Ti₀.₈Nd₀.₂O₁.₉ on GaP", "family": "amorphous insulators on silicon, germanium and other cubic channels", "design": {"channel": "GaP", "host": "Ti", "guest": "Nd", "share": 0.2, "nitrogen": 0}, "what": "one periodic stack of amorphous Ti₀.₈Nd₀.₂O₁.₉ and GaP(001), with two interfaces", "formula": "Ga48Nd8Ti32O88P40", "method": "A stack is periodic, with two abrupt interfaces on GaP(001), and has no native oxide, interlayer, hydrogen or fixed charge. Both of the channel's faces end in Ga. The insulator has just enough extra anions to take the electrons of the faces' cut bonds. The insulator was melted and quenched between the faces by the learned potential PET-MAD, with every mass set to 25 u, under restraints that keep the channel whole, its back bonds free of anions, the anions apart and the film unpolarised. Then r²SCAN relaxed it for up to about eight steps at one k-point, with the channel's inner planes held, and lined up the two sides by the potentials at their atoms. The insulator's edges are medians over 6 cells of the glass alone, which PET-MAD quenched and r²SCAN relaxed. They are from PBE0 with 1/ε∞ of exact exchange, in one snapshot of PET-MAD's zero-point and 300 K vibrations. The channel's edges are HSE06's at r²SCAN's lattice, with the valence edge raised as spin–orbit coupling raises r²SCAN's. The code is our DFT code, but for the channel's lattice and spin–orbit shift and the glass's ε∞, which are VASP's.", "check_against_measurements": {"summary": "This method failed its check, against internal photoemission from one group on 12 channels and photoemission from seven groups on silicon. Between channels, a change in the insulator's conduction edge over the channel's valence edge was 0.68 eV off (root mean square), where 0.5 was allowed and predicting no change gives 0.70. A change of insulator was 0.69 eV off for electrons, against 0.64, and 0.87 for holes, against 0.92. Without silica, both were about twice as far off as predicting no change. Against internal photoemission, the conduction edges of insulators other than silica lay 0.5 eV too low on silicon, on average, and 0.5 eV too high on germanium. Barriers for holes were 0.7 eV too high on average, and Al₂O₃'s and HfO₂'s on silicon 0.9 to 2.3 eV too high. Nine of the alloy channels weren't compared, SiGe among them. The channel's gap, which the barrier for electrons subtracts, is unchecked, as are the density, the permittivity and the bonds.", "properties": {}}, "known_limit": "Where our DFT code holds a lanthanide's 4f shell in the core, it uses pslibrary's PAW files with an added f projector. That projector was set by agreement with VASP, so a repeat in VASP isn't wholly independent.", "caveats": ["The potential feels no long-range field, and it sets where the ions near the interface end up, and so the interface's dipole. Melting eight pairs again in r²SCAN moved their mean barriers by up to 0.7 eV, and the standard errors leave that out.", "A stack has a gap if r²SCAN gives it over 0.3 eV at its one k-point. The others are averaged in, and the mean is unsound if they are the majority.", "The learned potential treated Nd as La. DFT has Nd with its 4f shell in the core, so the edges leave out any 4f levels.", "By our own rule, a cell is partly crystallised if its cations' strongest Bragg peak is over half a perfect crystal's. Glassy ones have 0.15 to 0.4 of it, and some lie between.", "The hybrid's gaps of these glasses can miss those of real films by about 2 eV either way. Silica's is 9.9 eV against a measured 8.9 (Afanas'ev and Stesmans, 2000)."], "this_stack": {"electron_barrier_ev": -0.029, "hole_barrier_ev": 2.562, "r2scan_gap_at_one_k_point_ev": 1.486}, "mean_of_all_stacks": {"electron_barrier_ev": 0.307, "hole_barrier_ev": 2.226, "percent_with_a_gap": 100.0}, "partly_crystallised": false, "strongest_bragg_peak_of_the_cations": 0.228, "mean_atom_of_the_channel_faces": {"bonds_to_insulator_anions": 2.062, "bonds_to_insulator_cations": 0.125, "bonds_along_the_face": 0.0, "share_with_under_four_bonds": 0.0}, "largest_force_left_ev_angstrom": 0.07, "quench_ps": 13.8, "structure_from_learned_potential": {"lattice_angstrom": [[10.9, 0.0, 0.0], [0.0, 10.9, 0.0], [0.0, 0.0, 30.659]], "sites_fractional": [["Ga", 0.9552, 0.9804, 0.4479], ["Ga", 0.269, 0.2486, 0.4412], ["Ga", 0.9836, 0.4514, 0.4598], ["Ga", 0.2426, 0.7525, 0.4371], ["Ga", 0.4719, 0.9449, 0.4532], ["Ga", 0.7487, 0.2612, 0.4375], ["Ga", 0.4899, 0.4668, 0.4397], ["Ga", 0.7621, 0.7534, 0.4435], ["P", 0.1215, 0.37, 0.4043], ["P", 0.3843, 0.1081, 0.4025], ["P", 0.1106, 0.8823, 0.4016], ["P", 0.3727, 0.6151, 0.4002], ["P", 0.6214, 0.372, 0.3919], ["P", 0.8697, 0.1224, 0.3988], ["P", 0.6185, 0.8667, 0.4024], ["P", 0.8849, 0.6171, 0.4021], ["Ga", 0.9998, 0.2479, 0.3561], ["Ga", 0.247, 0.0012, 0.3568], ["Ga", 0.9957, 0.7463, 0.3563], ["Ga", 0.2438, 0.4952, 0.3562], ["Ga", 0.4942, 0.2392, 0.3541], ["Ga", 0.7414, 0.9961, 0.3563], ["Ga", 0.4988, 0.745, 0.356], ["Ga", 0.7553, 0.5082, 0.3553], ["P", 0.125, 0.125, 0.3111], ["P", 0.375, 0.375, 0.3111], ["P", 0.125, 0.625, 0.3111], ["P", 0.375, 0.875, 0.3111], ["P", 0.625, 0.125, 0.3111], ["P", 0.875, 0.375, 0.3111], ["P", 0.625, 0.625, 0.3111], ["P", 0.875, 0.875, 0.3111], ["Ga", 0.0, 0.0, 0.2666], ["Ga", 0.25, 0.25, 0.2666], ["Ga", 0.0, 0.5, 0.2666], ["Ga", 0.25, 0.75, 0.2666], ["Ga", 0.5, 0.0, 0.2666], ["Ga", 0.75, 0.25, 0.2666], ["Ga", 0.5, 0.5, 0.2666], ["Ga", 0.75, 0.75, 0.2666], ["P", 0.125, 0.375, 0.2222], ["P", 0.375, 0.125, 0.2222], ["P", 0.125, 0.875, 0.2222], ["P", 0.375, 0.625, 0.2222], ["P", 0.625, 0.375, 0.2222], ["P", 0.875, 0.125, 0.2222], ["P", 0.625, 0.875, 0.2222], ["P", 0.875, 0.625, 0.2222], ["Ga", 0.0, 0.25, 0.1778], ["Ga", 0.25, 0.0, 0.1778], ["Ga", 0.0, 0.75, 0.1778], ["Ga", 0.25, 0.5, 0.1778], ["Ga", 0.5, 0.25, 0.1778], ["Ga", 0.75, 0.0, 0.1778], ["Ga", 0.5, 0.75, 0.1778], ["Ga", 0.75, 0.5, 0.1778], ["P", 0.125, 0.125, 0.1333], ["P", 0.375, 0.375, 0.1333], ["P", 0.125, 0.625, 0.1333], ["P", 0.375, 0.875, 0.1333], ["P", 0.625, 0.125, 0.1333], ["P", 0.875, 0.375, 0.1333], ["P", 0.625, 0.625, 0.1333], ["P", 0.875, 0.875, 0.1333], ["Ga", 0.0046, 0.9992, 0.09], ["Ga", 0.2469, 0.2558, 0.0878], ["Ga", 0.0009, 0.5034, 0.0883], ["Ga", 0.2555, 0.7509, 0.0855], ["Ga", 0.4968, 0.9984, 0.0865], ["Ga", 0.7484, 0.2498, 0.0877], ["Ga", 0.5023, 0.4971, 0.0883], ["Ga", 0.7523, 0.7467, 0.0888], ["P", 0.1261, 0.3877, 0.043], ["P", 0.3692, 0.1302, 0.0424], ["P", 0.129, 0.8862, 0.0404], ["P", 0.3881, 0.6217, 0.0409], ["P", 0.6228, 0.3744, 0.0408], ["P", 0.8872, 0.1305, 0.0481], ["P", 0.6251, 0.8634, 0.044], ["P", 0.8808, 0.6288, 0.0416], ["Ga", 0.9935, 0.2652, 0.9999], ["Ga", 0.2142, 0.0479, 0.9955], ["Ga", 0.9841, 0.7806, 0.9989], ["Ga", 0.2635, 0.4992, 0.9964], ["Ga", 0.4739, 0.2704, 0.997], ["Ga", 0.7631, 0.9957, 0.0116], ["Ga", 0.5431, 0.7117, 0.9947], ["Ga", 0.774, 0.4806, 0.9999], ["Ti", 0.1332, 0.3979, 0.5686], ["O", 0.3125, 0.2854, 0.7522], ["Ti", 0.0432, 0.6626, 0.5295], ["O", 0.3811, 0.801, 0.7234], ["O", 0.7506, 0.7479, 0.8772], ["O", 0.5767, 0.4423, 0.4924], ["O", 0.8085, 0.1042, 0.9156], ["O", 0.4153, 0.9722, 0.8597], ["O", 0.4341, 0.8112, 0.5545], ["Ti", 0.9674, 0.5724, 0.7584], ["O", 0.4882, 0.2133, 0.9389], ["O", 0.4694, 0.2795, 0.6557], ["O", 0.8799, 0.3189, 0.8454], ["Nd", 0.8949, 0.8983, 0.904], ["O", 0.619, 0.4488, 0.6985], ["O", 0.682, 0.6599, 0.4845], ["Ti", 0.7268, 0.6038, 0.9032], ["Ti", 0.3867, 0.2209, 0.6063], ["Ti", 0.0936, 0.9852, 0.8228], ["O", 0.2972, 0.0146, 0.9428], ["O", 0.9843, 0.6579, 0.5894], ["Ti", 0.8508, 0.9214, 0.5433], ["O", 0.7527, 0.8109, 0.5612], ["O", 0.9514, 0.9446, 0.5997], ["O", 0.6654, 0.6034, 0.9627], ["O", 0.2129, 0.1536, 0.4858], ["Ti", 0.3092, 0.1205, 0.7719], ["O", 0.1661, 0.5479, 0.5507], ["O", 0.2811, 0.4201, 0.6789], ["Ti", 0.5247, 0.2398, 0.8268], ["O", 0.6639, 0.5019, 0.8615], ["O", 0.8051, 0.5925, 0.658], ["O", 0.1777, 0.6827, 0.487], ["O", 0.0506, 0.3993, 0.7797], ["Ti", 0.6093, 0.1229, 0.5273], ["O", 0.7892, 0.9981, 0.8373], ["O", 0.8453, 0.2101, 0.6984], ["Ti", 0.0372, 0.2577, 0.8234], ["O", 0.2202, 0.5793, 0.9448], ["O", 0.6398, 0.1922, 0.8675], ["Nd", 0.6222, 0.1974, 0.7185], ["O", 0.6633, 0.114, 0.987], ["O", 0.0373, 0.4332, 0.6155], ["O", 0.625, 0.3319, 0.7908], ["Ti", 0.2486, 0.2665, 0.6937], ["Ti", 0.3215, 0.7118, 0.5273], ["O", 0.6365, 0.5974, 0.7779], ["O", 0.0585, 0.3589, 0.5085], ["O", 0.1127, 0.6474, 0.7604], ["O", 0.8424, 0.8773, 0.4745], ["O", 0.8274, 0.3849, 0.4681], ["Ti", 0.5092, 0.8612, 0.6914], ["Ti", 0.4722, 0.6802, 0.7595], ["Nd", 0.2568, 0.482, 0.787], ["Ti", 0.9449, 0.3259, 0.7274], ["O", 0.4581, 0.8344, 0.6359], ["Ti", 0.6261, 0.115, 0.9305], ["O", 0.7488, 0.0599, 0.5515], ["O", 0.2455, 0.1922, 0.6381], ["O", 0.0768, 0.8702, 0.8614], ["Nd", 0.152, 0.8494, 0.7182], ["O", 0.9682, 0.0661, 0.4996], ["O", 0.1085, 0.3571, 0.8651], ["Nd", 0.0323, 0.1209, 0.6367], ["O", 0.657, 0.1884, 0.4784], ["O", 0.2185, 0.7822, 0.5704], ["O", 0.3644, 0.8198, 0.4726], ["Nd", 0.5952, 0.6801, 0.5842], ["O", 0.476, 0.5585, 0.6336], ["O", 0.9283, 0.5764, 0.4998], ["O", 0.5188, 0.0036, 0.5051], ["O", 0.1896, 0.9215, 0.6324], ["Nd", 0.7369, 0.8286, 0.7934], ["Ti", 0.0624, 0.8185, 0.6039], ["Ti", 0.371, 0.8461, 0.8268], ["O", 0.0942, 0.2073, 0.5706], ["O", 0.5408, 0.0188, 0.6948], ["Ti", 0.906, 0.0545, 0.7382], ["O", 0.4146, 0.5423, 0.733], ["Ti", 0.7224, 0.58, 0.7099], ["O", 0.993, 0.4902, 0.7017], ["O", 0.9967, 0.9419, 0.7766], ["O", 0.416, 0.5718, 0.5363], ["Ti", 0.7177, 0.4736, 0.8048], ["O", 0.3665, 0.3679, 0.4718], ["O", 0.3581, 0.6678, 0.8028], ["O", 0.717, 0.5184, 0.5597], ["O", 0.1154, 0.171, 0.969], ["O", 0.0991, 0.5975, 0.864], ["O", 0.0569, 0.7235, 0.6601], ["O", 0.3938, 0.0567, 0.5904], ["O", 0.0493, 0.7641, 0.9419], ["Ti", 0.9723, 0.4845, 0.8638], ["O", 0.5106, 0.2601, 0.5546], ["Ti", 0.3422, 0.8989, 0.599], ["O", 0.4811, 0.1277, 0.7834], ["Ti", 0.8105, 0.1497, 0.8599], ["O", 0.8828, 0.5552, 0.8177], ["O", 0.994, 0.1078, 0.854], ["Ti", 0.0749, 0.187, 0.5136], ["O", 0.9427, 0.1967, 0.7719], ["O", 0.8136, 0.4424, 0.7482], ["O", 0.0824, 0.2609, 0.6984], ["O", 0.8628, 0.8904, 0.9784], ["O", 0.0102, 0.824, 0.5363], ["Nd", 0.2789, 0.2454, 0.9136], ["Ti", 0.4078, 0.9057, 0.9191], ["O", 0.4444, 0.7787, 0.9537], ["Ti", 0.4535, 0.461, 0.6762], ["O", 0.2518, 0.9315, 0.794], ["Ti", 0.4348, 0.3984, 0.5272], ["O", 0.5711, 0.9643, 0.9228], ["O", 0.2601, 0.0762, 0.72], ["O", 0.614, 0.7305, 0.7096], ["O", 0.7539, 0.0038, 0.7441], ["O", 0.3443, 0.3667, 0.9721], ["O", 0.8774, 0.3674, 0.9756], ["O", 0.881, 0.5392, 0.9084], ["O", 0.3064, 0.3505, 0.5711], ["O", 0.9946, 0.9886, 0.6942], ["Ti", 0.1696, 0.6918, 0.9073], ["O", 0.3088, 0.7801, 0.8826], ["Ti", 0.9742, 0.5759, 0.6457], ["Ti", 0.7402, 0.5161, 0.5044], ["O", 0.3903, 0.3097, 0.847], ["O", 0.1808, 0.1516, 0.8121], ["O", 0.8521, 0.6842, 0.7418], ["O", 0.5239, 0.8268, 0.7963]]}, "structure_after_r2scan": {"lattice_angstrom": [[10.9, 0.0, 0.0], [0.0, 10.9, 0.0], [0.0, 0.0, 30.659]], "sites_fractional": [["Ga", 0.9566, 0.9828, 0.4508], ["Ga", 0.2708, 0.251, 0.4442], ["Ga", 0.9876, 0.4535, 0.4615], ["Ga", 0.2466, 0.756, 0.4383], ["Ga", 0.4734, 0.9559, 0.4527], ["Ga", 0.7516, 0.2655, 0.4387], ["Ga", 0.4894, 0.4686, 0.4412], ["Ga", 0.7629, 0.7558, 0.447], ["P", 0.1236, 0.3707, 0.4059], ["P", 0.3827, 0.1117, 0.4029], ["P", 0.1103, 0.8832, 0.4032], ["P", 0.3738, 0.6172, 0.401], ["P", 0.6208, 0.3729, 0.3932], ["P", 0.8708, 0.1235, 0.4005], ["P", 0.6209, 0.8687, 0.4041], ["P", 0.8842, 0.6191, 0.4039], ["Ga", 0.0008, 0.2482, 0.3569], ["Ga", 0.2463, 0.001, 0.3571], ["Ga", 0.9955, 0.7468, 0.3569], ["Ga", 0.2449, 0.496, 0.3566], ["Ga", 0.495, 0.2404, 0.3542], ["Ga", 0.7432, 0.9969, 0.3568], ["Ga", 0.5007, 0.747, 0.3565], ["Ga", 0.7557, 0.509, 0.3559], ["P", 0.125, 0.125, 0.3111], ["P", 0.375, 0.375, 0.3111], ["P", 0.125, 0.625, 0.3111], ["P", 0.375, 0.875, 0.3111], ["P", 0.625, 0.125, 0.3111], ["P", 0.875, 0.375, 0.3111], ["P", 0.625, 0.625, 0.3111], ["P", 0.875, 0.875, 0.3111], ["Ga", 0.0, 0.0, 0.2666], ["Ga", 0.25, 0.25, 0.2666], ["Ga", 0.0, 0.5, 0.2666], ["Ga", 0.25, 0.75, 0.2666], ["Ga", 0.5, 0.0, 0.2666], ["Ga", 0.75, 0.25, 0.2666], ["Ga", 0.5, 0.5, 0.2666], ["Ga", 0.75, 0.75, 0.2666], ["P", 0.125, 0.375, 0.2222], ["P", 0.375, 0.125, 0.2222], ["P", 0.125, 0.875, 0.2222], ["P", 0.375, 0.625, 0.2222], ["P", 0.625, 0.375, 0.2222], ["P", 0.875, 0.125, 0.2222], ["P", 0.625, 0.875, 0.2222], ["P", 0.875, 0.625, 0.2222], ["Ga", 0.0, 0.25, 0.1778], ["Ga", 0.25, 0.0, 0.1778], ["Ga", 0.0, 0.75, 0.1778], ["Ga", 0.25, 0.5, 0.1778], ["Ga", 0.5, 0.25, 0.1778], ["Ga", 0.75, 0.0, 0.1778], ["Ga", 0.5, 0.75, 0.1778], ["Ga", 0.75, 0.5, 0.1778], ["P", 0.125, 0.125, 0.1333], ["P", 0.375, 0.375, 0.1333], ["P", 0.125, 0.625, 0.1333], ["P", 0.375, 0.875, 0.1333], ["P", 0.625, 0.125, 0.1333], ["P", 0.875, 0.375, 0.1333], ["P", 0.625, 0.625, 0.1333], ["P", 0.875, 0.875, 0.1333], ["Ga", 0.005, 0.9986, 0.0897], ["Ga", 0.2477, 0.2553, 0.0879], ["Ga", 0.0008, 0.5035, 0.0885], ["Ga", 0.256, 0.751, 0.0852], ["Ga", 0.4971, 0.9981, 0.0865], ["Ga", 0.7484, 0.2497, 0.0876], ["Ga", 0.5021, 0.497, 0.0883], ["Ga", 0.7523, 0.747, 0.089], ["P", 0.1271, 0.3881, 0.0433], ["P", 0.3704, 0.1309, 0.0423], ["P", 0.1294, 0.8865, 0.0397], ["P", 0.3894, 0.6219, 0.0407], ["P", 0.6218, 0.374, 0.0406], ["P", 0.8885, 0.131, 0.0478], ["P", 0.6259, 0.8641, 0.044], ["P", 0.881, 0.6297, 0.042], ["Ga", 0.9952, 0.2665, 0.9999], ["Ga", 0.2143, 0.0512, 0.9959], ["Ga", 0.9814, 0.7817, 0.9985], ["Ga", 0.2636, 0.4991, 0.9964], ["Ga", 0.4722, 0.2721, 0.9962], ["Ga", 0.7629, 0.9973, 0.0111], ["Ga", 0.5468, 0.711, 0.9947], ["Ga", 0.7743, 0.4808, 0.0008], ["Ti", 0.1418, 0.3981, 0.5724], ["O", 0.2905, 0.2948, 0.7584], ["Ti", 0.0537, 0.6617, 0.5308], ["O", 0.3802, 0.7929, 0.7252], ["O", 0.7588, 0.744, 0.8784], ["O", 0.5801, 0.4478, 0.4934], ["O", 0.8101, 0.1012, 0.9171], ["O", 0.4143, 0.9746, 0.8611], ["O", 0.4514, 0.821, 0.5544], ["Ti", 0.9804, 0.5845, 0.7619], ["O", 0.4882, 0.2155, 0.9379], ["O", 0.4981, 0.284, 0.6579], ["O", 0.8923, 0.3139, 0.8474], ["Nd", 0.8924, 0.8954, 0.9039], ["O", 0.6329, 0.4548, 0.7033], ["O", 0.6859, 0.6668, 0.4906], ["Ti", 0.7392, 0.5989, 0.9038], ["Ti", 0.4071, 0.2285, 0.61], ["Ti", 0.1002, 0.9786, 0.8249], ["O", 0.2971, 0.02, 0.9428], ["O", 0.9993, 0.6632, 0.5926], ["Ti", 0.8576, 0.9203, 0.5461], ["O", 0.7673, 0.8075, 0.5677], ["O", 0.9679, 0.9486, 0.6009], ["O", 0.6719, 0.6021, 0.9621], ["O", 0.2157, 0.1565, 0.4891], ["Ti", 0.3078, 0.1315, 0.7757], ["O", 0.1703, 0.5464, 0.5524], ["O", 0.301, 0.4204, 0.6792], ["Ti", 0.5319, 0.2539, 0.8272], ["O", 0.6738, 0.4955, 0.8632], ["O", 0.8212, 0.5996, 0.6622], ["O", 0.1889, 0.6864, 0.4895], ["O", 0.0554, 0.4151, 0.7852], ["Ti", 0.6137, 0.127, 0.5296], ["O", 0.7917, 0.992, 0.8402], ["O", 0.8442, 0.2203, 0.7101], ["Ti", 0.0452, 0.2505, 0.8274], ["O", 0.2191, 0.5885, 0.9467], ["O", 0.6423, 0.1911, 0.8671], ["Nd", 0.6305, 0.194, 0.7216], ["O", 0.6619, 0.1172, 0.9875], ["O", 0.0535, 0.4427, 0.6196], ["O", 0.6383, 0.3347, 0.7906], ["Ti", 0.2462, 0.2781, 0.6973], ["Ti", 0.3359, 0.7233, 0.527], ["O", 0.6424, 0.6037, 0.7817], ["O", 0.0601, 0.3599, 0.5113], ["O", 0.1183, 0.6692, 0.7646], ["O", 0.8464, 0.8774, 0.4784], ["O", 0.8303, 0.3904, 0.469], ["Ti", 0.5102, 0.8571, 0.6942], ["Ti", 0.4728, 0.6742, 0.7624], ["Nd", 0.2617, 0.4798, 0.802], ["Ti", 0.9581, 0.3378, 0.7317], ["O", 0.4697, 0.8325, 0.6367], ["Ti", 0.626, 0.1161, 0.931], ["O", 0.7477, 0.0513, 0.5535], ["O", 0.269, 0.1954, 0.6439], ["O", 0.0742, 0.8648, 0.8636], ["Nd", 0.1565, 0.8524, 0.723], ["O", 0.9713, 0.0681, 0.5028], ["O", 0.1281, 0.3559, 0.8654], ["Nd", 0.0739, 0.1055, 0.6385], ["O", 0.6701, 0.1973, 0.4833], ["O", 0.2364, 0.7868, 0.5718], ["O", 0.3697, 0.8272, 0.4732], ["Nd", 0.6015, 0.6821, 0.5822], ["O", 0.5, 0.566, 0.638], ["O", 0.9346, 0.5791, 0.5019], ["O", 0.5132, 0.0207, 0.5047], ["O", 0.2048, 0.9307, 0.6326], ["Nd", 0.7355, 0.8344, 0.7922], ["Ti", 0.0768, 0.8211, 0.6037], ["Ti", 0.3754, 0.8461, 0.8284], ["O", 0.1003, 0.2124, 0.5744], ["O", 0.5417, 0.0126, 0.7005], ["Ti", 0.9135, 0.0641, 0.7393], ["O", 0.4227, 0.5323, 0.739], ["Ti", 0.7346, 0.5892, 0.7123], ["O", 0.0114, 0.503, 0.7064], ["O", 0.0034, 0.9466, 0.7781], ["O", 0.4246, 0.5797, 0.5386], ["Ti", 0.7271, 0.4807, 0.8057], ["O", 0.3693, 0.3707, 0.475], ["O", 0.3672, 0.664, 0.8085], ["O", 0.7199, 0.5161, 0.5615], ["O", 0.1188, 0.1755, 0.9685], ["O", 0.1161, 0.5926, 0.8624], ["O", 0.0745, 0.7318, 0.6627], ["O", 0.4147, 0.0633, 0.5946], ["O", 0.0425, 0.7632, 0.9413], ["Ti", 0.9844, 0.4837, 0.8629], ["O", 0.5211, 0.268, 0.5575], ["Ti", 0.3606, 0.904, 0.5997], ["O", 0.4816, 0.145, 0.7838], ["Ti", 0.8131, 0.1445, 0.8617], ["O", 0.8889, 0.5607, 0.8204], ["O", 0.9949, 0.1035, 0.8554], ["Ti", 0.0773, 0.1901, 0.5168], ["O", 0.9876, 0.1993, 0.7713], ["O", 0.8268, 0.4538, 0.7502], ["O", 0.0798, 0.2722, 0.6937], ["O", 0.8604, 0.8908, 0.978], ["O", 0.0226, 0.8246, 0.5385], ["Nd", 0.2808, 0.24, 0.9139], ["Ti", 0.4075, 0.9078, 0.9204], ["O", 0.4452, 0.7837, 0.9561], ["Ti", 0.4735, 0.4632, 0.679], ["O", 0.2533, 0.9247, 0.7954], ["Ti", 0.4421, 0.4036, 0.5294], ["O", 0.5723, 0.9658, 0.9234], ["O", 0.2534, 0.0829, 0.7247], ["O", 0.6205, 0.7363, 0.7146], ["O", 0.7592, 0.0152, 0.7491], ["O", 0.3413, 0.3662, 0.9712], ["O", 0.8761, 0.3666, 0.9769], ["O", 0.8964, 0.5359, 0.9086], ["O", 0.3176, 0.3545, 0.5752], ["O", 0.9959, 0.9924, 0.696], ["Ti", 0.1685, 0.6958, 0.9077], ["O", 0.3085, 0.784, 0.8855], ["Ti", 0.9917, 0.585, 0.6491], ["Ti", 0.7444, 0.5184, 0.5062], ["O", 0.397, 0.3288, 0.8467], ["O", 0.1964, 0.1417, 0.8233], ["O", 0.857, 0.6938, 0.7465], ["O", 0.5255, 0.8296, 0.798]]}, "definitions": "The barrier for holes is the channel's valence edge less the insulator's, and that for electrons is the insulator's conduction edge less the channel's. By our own rule, the glass's valence edge passes over one filled level for every 20 anions, which in oxides usually puts it 0.2 to 0.7 eV under the highest, and with nitrogen can put it further. Its conduction edge passes over up to as many empty levels that are spread over fewer than ten atoms.", "run_times": ["r²SCAN and HSE06 on the channel's crystal in our DFT code (8 atoms): 15 s on 16 vCPUs (AMD EPYC).", "melt, quench and vibrations of the glass with PET-MAD, 6 runs (116 atoms): 944 to 1,471 s each on 4 vCPUs (Intel Xeon).", "r²SCAN relaxation of the glass in our DFT code, 6 runs (116 atoms): 334 to 1,720 s each on 16 vCPUs (AMD EPYC, Intel Xeon).", "levels of the glass in our DFT code, once with HSE06 and twice with dielectric-dependent PBE0, 6 runs (116 atoms): 330 to 519 s each on 16 vCPUs (AMD EPYC).", "melt and quench of the insulator on the channel with PET-MAD, 10 runs (216 atoms): 492 to 1,669 s each on 16 vCPUs (AMD EPYC, Intel Xeon).", "r²SCAN relaxation of the stack in our DFT code, 10 runs (216 atoms): 190 to 323 s each on 16 vCPUs (AMD EPYC, Intel Xeon)."]}